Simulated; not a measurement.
{"formula": "HfO2", "space_group": "P2_1/c", "property": "a dopant's or impurity's charge states, levels and formation energy", "of": {"defect": "interstitial Cu"}, "series": ["Guests between the atoms in HfO2 (P2_1/c)", "Cu between the atoms in different crystals"], "results": {"r²SCAN": {"method": {"name": "r²SCAN supercell at one k-point, searched from several starting structures in PBEsol, corrected for its size, and set against HSE06's band edges, with the energies of the states that are stable or nearly so from a larger supercell of 144 atoms", "program": "VASP 6.6.1 for the supercells and the alignment of the band edges, and our DFT code for the host's permittivities, gap in HSE06 and competing phases, with our own scripts for the search, the relaxations and the size correction", "known_error": "As it's run here, against 10 measured levels of interstitials (all in Si or Ge), this method was 0.08 eV off on average, or 7% of the gap (18% at worst), where guessing mid-gap is 27% off. Any that it didn't find in the gap (2) count as at its edge. That passed our mark. The tests of the method as it's run here weren't blind: the calculation, and our rules for which values count, were refined after results on those cases had been seen, though nothing was fitted to them. Formation energies were checked only for 8 interstitial 3d metals in Si, and were 0.43 eV (16%) from measured ones on average, and mostly too low.", "formation_energies": "They are VASP's, all lowered by 0.01 eV, which is our DFT code's difference from it on single points at a charge of +1, each with its own elements. That is because VASP's PAW files here are lighter. At a charge of +3 the shifted energy still lies about 0.19 eV above our DFT code's."}, "values": {"host_band_gap_in_HSE06_eV": 5.68, "stable_charges": [3, 2, 1, -1], "further_charges_may_be_stable": true, "transition_levels": [{"charges": "+3/+2", "above_valence_band_eV": 0.92, "below_conduction_band_eV": 4.76}, {"charges": "+2/+1", "above_valence_band_eV": 2.31, "below_conduction_band_eV": 3.38}, {"charges": "+1/-1", "above_valence_band_eV": 4.69, "below_conduction_band_eV": 0.99}], "formation_energy_with_fermi_level_at_valence_band_top_eV": {"+3": -3.45, "+2": -2.53, "+1": -0.23, "0": 4.59, "-1": 9.16}, "formation_energy_with_fermi_level_in_mid_gap_eV": 2.62, "growth_for_these_energies": {"favours_the_defect": "most", "chemical_potentials_from_elements_at_0_K_eV": {"Cu": 0.0}, "in_equilibrium_with": ["elemental Cu"]}, "unpaired_electrons": {"+3": 0, "+2": 1, "+1": 0, "-1": 0}, "capture_of_a_carrier": {"charge_before": 2, "captures": "electron", "zero_phonon_line_eV": 3.38, "relaxation_energy_eV": 1.27, "mean_phonon_energy_meV": null, "huang_rhys_factor": null, "classical_barrier_to_nonradiative_capture_eV": null, "emission_peak_if_radiative_eV": 2.1, "emission_width_at_300_K_eV": null}}, "bader_charges": {"method": "Bader's partition of r²SCAN's density in our DFT code, on VASP's structures and spins, in units of e. They are usually much smaller than formal charges.", "by_the_cell's_charge": {"+3": {"guest": 1.21, "nearest_neighbours": [{"element": "O", "count": 4, "mean_charge": -1.19, "in_the_perfect_crystal": -1.34}]}, "+2": {"guest": 1.05, "nearest_neighbours": [{"element": "O", "count": 4, "mean_charge": -1.29, "in_the_perfect_crystal": -1.34}]}, "+1": {"guest": 0.65, "nearest_neighbours": [{"element": "O", "count": 3, "mean_charge": -1.33, "in_the_perfect_crystal": -1.36}]}, "−1": {"guest": -0.06, "nearest_neighbours": [{"element": "O", "count": 3, "mean_charge": -1.35, "in_the_perfect_crystal": -1.36}]}}}, "second_code": {"method": "Our DFT code repeated the stable states in r²SCAN as single points on VASP's structures and spins, with its own PAW files and its own energies of the elements. It then searched each for a lower electronic state, with the spin free and the atoms held. The structures, the band edges, any change in a larger supercell and any hydrogen-like estimate are taken from the first calculation, so those aren't checked.", "levels_above_valence_band": {"(+3/+2)": {"VASP_eV": 0.92, "dft_eV": 1.02, "difference_as_percent_of_the_gap": 1.7}, "(+2/+1)": {"VASP_eV": 2.31, "dft_eV": 2.4, "difference_as_percent_of_the_gap": 1.6}, "(+1/−1)": {"VASP_eV": 4.69, "dft_eV": 4.72, "difference_as_percent_of_the_gap": 0.4}}, "formation_energy_from_the_elements_in_mid_gap": {"VASP_eV": 2.62, "dft_eV": 2.62, "difference_as_percent": -0.2}, "search_by_charge": {"+3": "It found no state more than 0.05 eV lower.", "+2": "It found no state more than 0.05 eV lower.", "+1": "It found no state more than 0.05 eV lower.", "−1": "It found no state more than 0.05 eV lower."}}, "g0w0": {"method": "Our DFT code ran G₀W₀ from r²SCAN, without spin–orbit coupling, on the host's own cell, with a k-mesh of 3×3×3, and on the defect's closed shells, with the supercell's 72 sites and one k-point. A closed shell's quasiparticle gives the level with the atoms held, and our own code corrects that for the cell's size, taking its charge as a point. VASP's energy of the relaxation that follows is added where an electron leaves, and subtracted where one arrives. A level that takes several electrons at once is the mean of its steps. These levels weren't converged in the cell's size or checked against measurements, and a d or f level can depend strongly on the functional from which G₀W₀ starts.", "host's_gap_eV": 6.11, "levels": {"(+3/+2)": {"r²SCAN's_level_as_percent_of_HSE06's_gap": 16, "G₀W₀'s_level_above_its_valence_band_eV": 0.84, "as_percent_of_its_gap": 14, "steps": [{"from_charge": 3, "to_charge": 2, "G₀W₀'s_level_with_the_atoms_held_eV": 1.78, "r²SCAN's_relaxation_energy_eV": 0.91, "change_in_a_larger_supercell_eV": -0.03}]}, "(+2/+1)": {"r²SCAN's_level_as_percent_of_HSE06's_gap": 41, "G₀W₀'s_level_above_its_valence_band_eV": 2.46, "as_percent_of_its_gap": 40, "steps": [{"from_charge": 1, "to_charge": 2, "G₀W₀'s_level_with_the_atoms_held_eV": 0.75, "r²SCAN's_relaxation_energy_eV": 1.7, "change_in_a_larger_supercell_eV": 0.01}]}, "(+1/−1)": {"r²SCAN's_level_as_percent_of_HSE06's_gap": 83, "G₀W₀'s_level_above_its_valence_band_eV": 5.03, "as_percent_of_its_gap": 82, "steps": [{"from_charge": 1, "to_charge": 0, "G₀W₀'s_level_with_the_atoms_held_eV": 6.03, "r²SCAN's_relaxation_energy_eV": 0.78, "change_in_a_larger_supercell_eV": 0.01}, {"from_charge": -1, "to_charge": 0, "G₀W₀'s_level_with_the_atoms_held_eV": 3.76, "r²SCAN's_relaxation_energy_eV": 0.99, "change_in_a_larger_supercell_eV": 0.05}]}}}}, "HSE06": {"method": {"name": "HSE06 supercell at one k-point, with the atoms relaxed from where r²SCAN left them after a search in PBEsol, and corrected for its size, with r²SCAN's changes of energy in a larger supercell of 144 atoms", "program": "Our DFT code, after the semilocal runs in VASP 6.6.1, with our own scripts for the search, the relaxations and the size correction", "known_error": "As it's run here, against 9 measured levels of interstitials (all in Si or Ge), this method was 0.13 eV off on average, or 12% of the gap (28% at worst), where guessing mid-gap is 26% off. Any that it didn't find in the gap (2) count as at its edge. That missed our pass mark, since it lacked over a fifth of the levels. It gave no value for 1 more. The tests of the method as it's run here weren't blind: the calculation, and our rules for which values count, were refined after results on those cases had been seen, though nothing was fitted to them."}, "values": {"host_band_gap_eV": 5.72, "stable_charges": [3, 2, 1, -1], "further_charges_may_be_stable": true, "transition_levels": [{"charges": "+3/+2", "above_valence_band_eV": 0.56, "below_conduction_band_eV": 5.16}, {"charges": "+2/+1", "above_valence_band_eV": 2.46, "below_conduction_band_eV": 3.26}, {"charges": "+1/-1", "above_valence_band_eV": 4.87, "below_conduction_band_eV": 0.85}], "capture_of_a_carrier": {"charge_before": 2, "captures": "electron", "zero_phonon_line_eV": 3.26, "relaxation_energy_eV": 1.51, "mean_phonon_energy_meV": null, "huang_rhys_factor": null, "classical_barrier_to_nonradiative_capture_eV": null, "emission_peak_if_radiative_eV": 1.76, "emission_width_at_300_K_eV": null}}}, "DD-RSH-CAM": {"method": {"name": "DD-RSH-CAM supercell at one k-point, with the atoms relaxed from where r²SCAN left them after a search in PBEsol, and corrected for its size, with r²SCAN's changes of energy in a larger supercell of 144 atoms", "program": "Our DFT code, after the semilocal runs in VASP 6.6.1, with our own scripts for the search, the relaxations and the size correction", "known_error": "As it's run here, against 9 measured levels of interstitials (all in Si or Ge), this method was 0.23 eV off on average, or 20% of the gap (54% at worst), and mostly too high, where guessing mid-gap is 26% off. Any that it didn't find in the gap (2) count as at its edge. That missed our pass mark, since it lacked over a fifth of the levels. It gave no value for 1 more. The tests of the method as it's run here weren't blind: the calculation, and our rules for which values count, were refined after results on those cases had been seen, though nothing was fitted to them."}, "values": {"host_band_gap_eV": 6.84, "stable_charges": [3, 2, 1, -1], "further_charges_may_be_stable": true, "transition_levels": [{"charges": "+3/+2", "above_valence_band_eV": 0.52, "below_conduction_band_eV": 6.32}, {"charges": "+2/+1", "above_valence_band_eV": 3.86, "below_conduction_band_eV": 2.98}, {"charges": "+1/-1", "above_valence_band_eV": 5.71, "below_conduction_band_eV": 1.13}]}}}, "agreement": "The functionals r²SCAN, HSE06 and DD-RSH-CAM agree that this defect can turn positive (a donor level) or negative (an acceptor level), and that it is stable at a charge of +3, +2, +1 and −1. A level counts here however deep it is, and needn't dope the crystal. Further charges may be stable in each. Of the levels that can be compared, (+2/+1) differs most: r²SCAN, HSE06 and DD-RSH-CAM put it 41%, 43% and 56% of the way up their gaps, and differ by 15% of the gap. These results aren't independent: the hybrids start from r²SCAN's structures and spins, or from each other's, and try no other charge, and r²SCAN takes HSE06's band edges.", "formation_energy_from_the_elements_in_mid_gap": {"about": "The guest comes from its element at 0 K, and any atom that it replaces returns to its own, so no compound limits their chemical potentials. The Fermi level is in the middle of HSE06's gap, and each method has its own lowest charge there. The elements have r²SCAN's structures and magnetic orders in each method, but for weak moments and moves worth under 0.05 eV, and any change that r²SCAN found in a larger supercell is added in each. Unless it's noted otherwise, the r²SCAN and rev-vdW-DF2 values are VASP's, shifted by our DFT code's difference from it on single points in r²SCAN. The HSE06 value comes from the same code and supercells as its levels, with no dispersion forces. The rev-vdW-DF2 value comes from single points in VASP on r²SCAN's structures and spins, at each charge within 0.5 eV of the lowest in r²SCAN. HSE06's and rev-vdW-DF2's formation energies haven't been checked against measurements.", "r²SCAN": {"program": "VASP, shifted towards our DFT code", "charge": 1, "energy_eV": 2.62}, "HSE06": {"program": "our DFT code", "charge": 1, "energy_eV": 2.53, "by_charge_with_fermi_level_at_valence_band_top_eV": {"+3": -3.35, "+2": -2.79, "+1": -0.33, "−1": 9.41}}, "rev-vdW-DF2": {"program": "VASP, shifted towards our DFT code", "charge": 1, "energy_eV": 2.57}, "agreement": {"on_the_sign": "they agree", "spread_eV": 0.09, "spread_as_percent_of_the_mean_size": 3}}, "explaining_quantities": {"about": "These are for the first supercell, and the charges that came out stable, except those whose energy is only an estimate. Each functional relaxes from the last one's structure, and stops once it's predicted to gain under 8 meV more (16 in r²SCAN, after its first step), so distances may be a few hundredths of an Å off its own minimum, or still the last one's. One k-point can split bonds that should be equal, by as much as 6% for a soft centre in a narrow gap, and so a splitting of that size doesn't show a real distortion. A guest's move off its site may be false too. Orbitals are Kohn–Sham ones at the supercell's one k-point, which misses the band edges, and count from that functional's own valence-band top with no correction for the cell's charge, so they aren't transition levels. The nearest atoms needn't all be bonded.", "host_band_edges_on_r²SCAN's_structure_with_the_mean_potentials_aligned": {"r²SCAN": {"valence_band_top_eV": 0.0, "conduction_band_bottom_eV": 4.55}, "HSE06": {"valence_band_top_eV": -0.7, "conduction_band_bottom_eV": 4.98}}, "host_static_permittivity_in_r²SCAN_principal_values": [14.6, 18.2, 20.1], "r²SCAN": {"moments_and_shares": "within VASP's atomic spheres", "by_charge": {"+3": {"nearest_atoms_Å": {"O": [1.83, 1.84, 1.83, 1.84]}, "largest_move_of_a_host_atom_Å": 0.33, "the_cell's_moment_μB": 0, "highest_filled_orbital": {"eV": -0.18, "percent_on_the_guest": 1}, "lowest_empty_orbital": {"eV": 0.94, "percent_on_the_guest": 45}}, "+2": {"no_atom_moved_in_this_functional": true, "nearest_atoms_Å": {"O": [1.92, 1.92, 1.93, 1.93]}, "largest_move_of_a_host_atom_Å": 0.27, "the_cell's_moment_μB": 1, "moment_on_the_guest_μB": 0.55, "highest_filled_orbital": {"eV": 0.44, "percent_on_the_guest": 39}, "lowest_empty_orbital": {"eV": 2.02, "percent_on_the_guest": 61}}, "+1": {"no_atom_moved_in_this_functional": true, "nearest_atoms_Å": {"O": [1.89, 1.96, 1.98, 2.37]}, "largest_move_of_a_host_atom_Å": 0.14, "the_cell's_moment_μB": 0, "highest_filled_orbital": {"eV": 1.01, "percent_on_the_guest": 66}, "lowest_empty_orbital": {"eV": 4.68, "percent_on_the_guest": 11}}, "-1": {"nearest_atoms_Å": {"O": [1.95, 2.02, 2.36, 2.41]}, "largest_move_of_a_host_atom_Å": 0.47, "the_cell's_moment_μB": 0, "highest_filled_orbital": {"eV": 3.2, "percent_on_the_guest": 28}, "lowest_empty_orbital": {"eV": 4.81, "percent_on_the_guest": 0}}}}, "HSE06": {"moments_and_shares": "Hirshfeld's and Voronoi's, in our DFT code", "by_charge": {"+3": {"nearest_atoms_Å": {"O": [1.81, 1.81, 1.82, 1.82]}, "largest_move_of_a_host_atom_Å": 0.33, "the_cell's_moment_μB": 0, "highest_filled_orbital": {"eV": -0.18, "percent_on_the_guest": 0}, "lowest_empty_orbital": {"eV": 2.24, "percent_on_the_guest": 42}}, "+2": {"nearest_atoms_Å": {"O": [1.91, 1.91, 1.91, 1.91]}, "largest_move_of_a_host_atom_Å": 0.29, "the_cell's_moment_μB": 1, "moment_on_the_guest_μB": 0.65, "highest_filled_orbital": {"eV": 0.23, "percent_on_the_guest": 22}, "lowest_empty_orbital": {"eV": 4.08, "percent_on_the_guest": 61}}, "+1": {"nearest_atoms_Å": {"O": [1.9, 1.96, 1.97, 2.37]}, "largest_move_of_a_host_atom_Å": 0.15, "the_cell's_moment_μB": 0, "highest_filled_orbital": {"eV": 0.91, "percent_on_the_guest": 55}, "lowest_empty_orbital": {"eV": 5.89, "percent_on_the_guest": 8}}, "-1": {"nearest_atoms_Å": {"O": [1.95, 2.03, 2.36, 2.41]}, "largest_move_of_a_host_atom_Å": 0.47, "the_cell's_moment_μB": 0, "highest_filled_orbital": {"eV": 3.75, "percent_on_the_guest": 28}, "lowest_empty_orbital": {"eV": 5.99, "percent_on_the_guest": 0}}}}, "DD-RSH-CAM": {"moments_and_shares": "Hirshfeld's and Voronoi's, in our DFT code", "by_charge": {"+3": {"nearest_atoms_Å": {"O": [1.78, 1.78, 1.79, 1.79]}, "largest_move_of_a_host_atom_Å": 0.33, "the_cell's_moment_μB": 0, "highest_filled_orbital": {"eV": -0.17, "percent_on_the_guest": 0}, "lowest_empty_orbital": {"eV": 4.09, "percent_on_the_guest": 47}}, "+2": {"nearest_atoms_Å": {"O": [1.89, 1.89, 1.91, 1.91]}, "largest_move_of_a_host_atom_Å": 0.29, "the_cell's_moment_μB": 1, "moment_on_the_guest_μB": 0.79, "highest_filled_orbital": {"eV": -0.09, "percent_on_the_guest": 4}, "lowest_empty_orbital": {"eV": 6.86, "percent_on_the_guest": 7}}, "+1": {"nearest_atoms_Å": {"O": [1.91, 1.97, 1.98, 2.37]}, "largest_move_of_a_host_atom_Å": 0.14, "the_cell's_moment_μB": 0, "highest_filled_orbital": {"eV": 0.62, "percent_on_the_guest": 45}, "lowest_empty_orbital": {"eV": 7.01, "percent_on_the_guest": 7}}, "-1": {"nearest_atoms_Å": {"O": [1.95, 2.04, 2.36, 2.39]}, "largest_move_of_a_host_atom_Å": 0.45, "the_cell's_moment_μB": 0, "highest_filled_orbital": {"eV": 4.24, "percent_on_the_guest": 28}, "lowest_empty_orbital": {"eV": 7.1, "percent_on_the_guest": 0}}}}}, "structure": {"host": {"relaxed_in": "r²SCAN", "relaxed_by": "our DFT code", "cell": {"a": 5.113, "b": 5.182, "c": 5.295, "beta": 99.47}, "sites": [["Hf", "4e", 0.2237, 0.0419, 0.2917], ["O", "4e", 0.052, 0.7423, 0.5215], ["O", "4e", 0.4299, 0.1661, 0.6561]], "starting_structure": "a measured one from the Crystallography Open Database"}, "defect_in_r²SCAN": {"supercell_vectors_Å": [[5.978, -5.182, -5.23], [5.978, 5.182, -5.23], [3.385, 0.0, 10.441]], "the_16_nearest_atoms_from_the_guest_by_charge_Å": {"+3": [["O", 0.0, -0.81, 1.64], ["O", 0.47, -1.59, -0.79], ["O", -0.48, 1.59, 0.79], ["O", -0.01, 0.81, -1.65], ["Hf", 1.95, -0.21, -1.68], ["Hf", -1.95, 0.2, 1.68], ["O", 2.33, 1.23, -0.14], ["O", -2.34, -1.24, 0.14], ["Hf", 1.31, -2.47, 1.1], ["Hf", -1.32, 2.47, -1.1], ["O", 2.82, -1.28, 0.06], ["O", -2.83, 1.27, -0.07], ["Hf", 1.3, 2.82, 1.09], ["Hf", -1.31, -2.82, -1.1], ["O", 1.86, 1.32, 2.48], ["O", -1.86, -1.33, -2.48]], "+2": [["O", 0.01, -0.84, 1.73], ["O", -0.01, 0.84, -1.73], ["O", 0.51, -1.66, -0.83], ["O", -0.51, 1.66, 0.83], ["Hf", -1.89, 0.21, 1.67], ["Hf", 1.89, -0.21, -1.67], ["O", 2.32, 1.24, -0.14], ["O", -2.33, -1.24, 0.14], ["Hf", -1.29, 2.43, -1.09], ["Hf", 1.29, -2.44, 1.09], ["O", 2.83, -1.27, 0.07], ["O", -2.83, 1.26, -0.07], ["Hf", 1.27, 2.81, 1.1], ["Hf", -1.27, -2.82, -1.1], ["O", 1.86, 1.32, 2.48], ["O", -1.87, -1.33, -2.48]], "+1": [["O", -0.76, -1.29, 1.15], ["O", 1.55, 0.88, -0.81], ["O", -1.3, 1.48, 0.19], ["O", 1.14, 1.03, 1.8], ["O", -0.21, -2.06, -1.52], ["Hf", 0.99, -0.59, -2.33], ["O", -0.76, 0.53, -2.48], ["Hf", 0.51, 2.59, 0.44], ["Hf", -2.52, -0.13, 0.89], ["O", 2.14, -1.63, -0.61], ["Hf", 0.55, -2.75, 0.37], ["Hf", 2.75, -0.14, 0.84], ["O", 1.62, -1.66, 2.03], ["Hf", 0.06, -0.56, 3.05], ["O", -1.66, 0.5, 2.73], ["Hf", -1.97, 2.05, -1.79]], "-1": [["O", 1.21, 1.53, -0.04], ["O", 0.88, -1.36, -1.21], ["O", -1.18, 1.17, -1.68], ["O", -1.82, 1.2, 1.03], ["Hf", -1.03, -0.41, 2.3], ["Hf", -0.58, -2.5, -0.17], ["Hf", 2.46, -0.05, -0.78], ["Hf", -0.61, 2.66, -0.24], ["O", 0.11, -2.09, 1.78], ["Hf", -2.72, -0.02, -0.63], ["O", 0.72, 0.67, 2.62], ["O", -2.38, -1.54, 0.8], ["Hf", -0.13, -0.45, -2.92], ["O", -1.68, -1.52, -1.92], ["O", 1.59, 0.62, -2.59], ["O", 3.0, -1.49, 0.69]]}}}, "notes": {"on all the methods": ["Charges from +3 to −1 were calculated, in a supercell of 72 atoms whose images lie 9.5 Å apart. There, at one mean-value k-point, away from Γ, VASP relaxed 85 defect structures with PBEsol, and then, with r²SCAN, the best at each charge that the defect held. A relaxation stops, often at its first step in the second functional, once it is predicted to gain under 4 meV more in the first or 8 meV in the second (16 after its first step), and that gain is counted. One that runs out of steps may have up to 50 meV left. The size correction (after Kumagai and Oba) uses a static permittivity of 15 to 20 by axis. Of the structures in PBEsol, 52 began from random places, at charges of +3, +2, +1, 0 and −1. Where PBEsol left other forms near the best there, the lowest few were relaxed in r²SCAN too. Last, eight in PBEsol began from the best structure of a nearby charge. That stage found no clearly lower state that is counted.", "No charge more positive than +3 was calculated, though it may reach one, so a level may be missing, and the formation energy too high.", "Only its likeliest places and some random ones were calculated, so a lower one may have been missed.", "A guest that takes a host atom's site, and leaves that atom between the others, can count as this defect too, but the search often misses such forms. The values aren't compared with those of the two as separate defects, which may cost less.", "Only the nearest neighbours are listed, so longer bonds may be left out.", "Every value leaves out spin–orbit coupling, which in r²SCAN hardly changes the host's gap.", "The host was relaxed with its symmetry kept. On a coarser k-mesh that both codes took, VASP's gap with the supercell's PAW files differs from our DFT code's in HSE06 by −0.087 eV (−1.5%), and in DD-RSH-CAM by −0.165 eV (−2.4%). The conduction-band bottom is set by our DFT code's gap, so depths below it from VASP's cells would change by as much against VASP's own.", "DD-RSH-CAM's share of exact exchange comes from the electronic permittivity in r²SCAN, and wasn't made self-consistent. Fitted to the screening in the random-phase approximation on r²SCAN's bands, its inverse range is 1.51 Å⁻¹.", "The search can still miss a lower structure. In 91 settled defects of a random sample, twelve further random starting structures at each charge that they held lowered the least energy at some Fermi level by over 0.1 eV in 11, in r²SCAN's first supercell. The median of those falls was 0.4 eV (17% of the gap), and the largest 1.9 eV. Counting unstable charges too, 27 of 424 states fell by over 0.1 eV. This record's values include no such further random structures.", "To scale any error here, 0.1 eV is 1.8% of this crystal's gap in HSE06. The tests and other runs of ours that the methods' notes cite mostly used earlier builds of the programs."], "on r²SCAN": ["Aligned by the mean electrostatic potential, HSE06's valence-band top lies 0.70 eV below r²SCAN's, and its conduction-band bottom 0.43 eV above r²SCAN's, whose gap is 4.55 eV with the supercell's settings. Unless it is said below, a deep level stays put while those edges move, so its depth changes by that edge's shift.", "With r²SCAN, VASP also relaxed the states that are stable or nearly so in a larger supercell, of 144 atoms whose images lie 12.4 Å apart, and corrected them likewise. That changed their energies by 0.00 eV at +3, −0.03 eV at +2, −0.01 eV at +1, 0.00 eV at 0 and +0.05 eV at −1. The results include those changes, while the structures and the relaxation that follows a capture are the first cell's. Any other charge takes the change of the nearest one that was repeated. Counting from the valence-band top, the first cell alone gave (+3/+2) at 0.95 eV; (+2/+1) at 2.30 eV; (+1/−1) at 4.66 eV.", "The level (+1/−1) takes more than one electron at once (negative U), and there the charge 0 lies 0.13 eV higher.", "At a charge of +1, it has 3 O at 1.89 to 1.98 Å. At a charge of +2, with one unpaired electron and 54% of the atoms' spin on one Cu, it has 4 O at 1.92 Å. At a charge of +3, it has 4 O at 1.83 Å. At a charge of −1, it has 3 O at 1.95 to 2.36 Å.", "At a charge of +2 the defect can capture an electron from the conduction-band bottom, which frees 3.38 eV. The atoms then move, by 9.4 amu^½ Å in mass-weighted distance, and give 1.27 eV to phonons, so the emission peaks at 2.10 eV. Of that relaxation, 0.32 eV is the correction for the cell's size, mostly for the ions' polarisation beyond it. The motion and its forces are only those within the cell. Any error in HSE06's gap passes into these energies. So this capture's relaxation probably includes a step from one well to another, which one pair of parabolas doesn't describe, and no phonon energy, Huang–Rhys factor, barrier or width is given. This isn't the light of a transition within Cu's own d or f shells, which wasn't calculated. In our tests of an earlier version of this method in GaN, emission peaks were 0.15 to 0.9 eV too low, or 4 to 26% of its gap.", "Where Cu has a partly filled d or f shell, its levels are less sure, since r²SCAN misplaces such a shell.", "With the Fermi level less than 1.27 eV above the valence-band top its energy is below zero, so it would form until it had pushed the Fermi level back.", "HSE06 often makes so wide a gap too narrow, by a few tenths of an eV or, in the widest, by over 2 eV, so levels may lie further from one edge or both than is given, and one just inside the true gap may be missed. The edges' error also passes into the formation energies of charged states, and of those with a shallow or localised carrier.", "The chemical potentials rest on energies at 0 K in r²SCAN, by our DFT code, of the elements, the host and any competing phases, each relaxed within its symmetry and searched for lower magnetic states in small cells. Those phases were picked from lists of known and predicted crystals by earlier calculations and learned potentials' estimates, so one may have been missed. Unmeasured cells that seem to be only the host with a little of the guest weren't counted."], "on HSE06": ["Our DFT code then relaxed the perfect cell and five of the defect's structures in HSE06, on the same lattice. The perfect cell's atoms hardly moved. The valence-band top and the gap of 5.72 eV are HSE06's by our DFT code for the crystal's own cell, whose atoms were relaxed likewise, but on a k-mesh and with its symmetry kept. That widened the gap by 0.04 eV.", "At each structure's end our DFT code searched for a lower electronic state, with the net spin free. The atoms were held in that search, so it can miss a state that is lower only once they have moved. For the states that count it found none more than 0.03 eV lower.", "With r²SCAN, VASP also relaxed the states that are stable or nearly so in a larger supercell, of 144 atoms whose images lie 12.4 Å apart, and corrected them likewise. That changed their energies by 0.00 eV at +3, −0.03 eV at +2, −0.01 eV at +1, 0.00 eV at 0 and +0.05 eV at −1. HSE06 wasn't run in that cell, and its energies at those charges are given the same changes. Any other charge takes the change of the nearest one that was repeated.", "As the Fermi level rises through the gap, the defect's charge goes from +3 to +2, then +1, then −1. (+3/+2) lies 0.56 eV above the valence-band top and 5.16 eV below the conduction-band bottom. (+2/+1) lies 2.46 eV above the valence-band top and 3.26 eV below the conduction-band bottom. (+1/−1) lies 4.87 eV above the valence-band top and 0.85 eV below the conduction-band bottom. It takes more than one electron at once (negative U), and there the charge 0 lies 0.14 eV higher.", "Counting from the valence-band top, the study from r²SCAN's energies, in HSE06's gap of 5.68 eV on r²SCAN's structure, has (+3/+2) at 0.92 eV; (+2/+1) at 2.31 eV; (+1/−1) at 4.69 eV.", "At a charge of +1, it has 3 O at 1.90 to 1.97 Å. At a charge of +2, with one unpaired electron and 63% of the atoms' spin on one Cu, it has 4 O at 1.91 Å. At a charge of +3, it has 4 O at 1.82 Å. At a charge of −1, it has 3 O at 1.95 to 2.36 Å.", "The defect's own relaxation in HSE06 gained 0.04 eV at +3, 0.02 eV at +2, 0.01 eV at +1, 0.01 eV at 0 and 0.01 eV at −1.", "At a charge of +2 the defect can capture an electron from the conduction-band bottom, which frees 3.26 eV. The atoms then move, by 9.5 amu^½ Å in mass-weighted distance, and give 1.51 eV to phonons, so the emission peaks at 1.76 eV. Of that relaxation, 0.34 eV is the correction for the cell's size, mostly for the ions' polarisation beyond it. The motion and its forces are only those within the cell. Any error in HSE06's gap passes into these energies. So this capture's relaxation probably includes a step from one well to another, which one pair of parabolas doesn't describe, and no phonon energy, Huang–Rhys factor, barrier or width is given. This isn't the light of a transition within Cu's own d or f shells, which wasn't calculated. This hybrid's light, as it's calculated here, wasn't checked against measurement.", "Where Cu has a partly filled d or f shell, its levels are less sure, since its starting structures and spins come from semilocal functionals, and a hybrid too can misplace such a shell.", "HSE06 often makes so wide a gap too narrow, by a few tenths of an eV or, in the widest, by over 2 eV, so levels may lie further from one edge or both than is given, and one just inside the true gap may be missed."], "on DD-RSH-CAM": ["Our DFT code then relaxed the perfect cell and five of the defect's structures in DD-RSH-CAM, on the same lattice. The perfect cell's atoms moved by up to 0.02 Å, which gained 0.04 eV, and the defect's structures were given the same moves beforehand. The valence-band top and the gap of 6.84 eV are DD-RSH-CAM's by our DFT code for the crystal's own cell, whose atoms were relaxed likewise, but on a k-mesh and with its symmetry kept. That widened the gap by 0.09 eV. DD-RSH-CAM's share of exact exchange falls from 100% at short range to 22% at long range, which is the inverse of the crystal's electronic permittivity, and is half way between at 0.3 Å. Where a band edge is made of d levels whose shell isn't full, DD-RSH-CAM's gap can be far too wide: by 1 to 3 eV in the monoxides from MnO to NiO (Liu et al., 2020, J. Phys.: Condens. Matter 32, 015502). In our tests it is 0.7 eV too wide in TiO₂, whose shell is empty, and in LiCoO₂, whose cobalt has no moment, it is 6.5 eV where HSE06 gives 4.2.", "At each structure's end our DFT code searched for a lower electronic state, with the net spin free. The atoms were held in that search, so it can miss a state that is lower only once they have moved. For the states that count it found none more than 0.03 eV lower.", "With r²SCAN, VASP also relaxed the states that are stable or nearly so in a larger supercell, of 144 atoms whose images lie 12.4 Å apart, and corrected them likewise. That changed their energies by 0.00 eV at +3, −0.03 eV at +2, −0.01 eV at +1, 0.00 eV at 0 and +0.05 eV at −1. DD-RSH-CAM wasn't run in that cell, and its energies at those charges are given the same changes. Any other charge takes the change of the nearest one that was repeated.", "As the Fermi level rises through the gap, the defect's charge goes from +3 to +2, then +1, then −1. (+3/+2) lies 0.52 eV above the valence-band top and 6.32 eV below the conduction-band bottom. (+2/+1) lies 3.86 eV above the valence-band top and 2.98 eV below the conduction-band bottom. (+1/−1) lies 5.71 eV above the valence-band top and 1.13 eV below the conduction-band bottom. It takes more than one electron at once (negative U), and there the charge 0 lies 0.12 eV higher.", "Counting from the valence-band top, the study from r²SCAN's energies, in HSE06's gap of 5.7 eV, has (+3/+2) at 0.92 eV; (+2/+1) at 2.31 eV; (+1/−1) at 4.69 eV. That puts (+3/+2) 4.76 eV, (+2/+1) 3.38 eV and (+1/−1) 0.99 eV below HSE06's conduction-band bottom.", "At a charge of +1, it has 3 O at 1.91 to 1.98 Å. At a charge of +2, with one unpaired electron and 76% of the atoms' spin on one Cu, it has 4 O at 1.90 Å. At a charge of +3, it has 4 O at 1.78 Å. At a charge of −1, it has 3 O at 1.95 to 2.36 Å.", "The defect's own relaxation in DD-RSH-CAM gained 0.11 eV at +3, 0.06 eV at +2, 0.03 eV at +1, 0.01 eV at 0 and 0.02 eV at −1.", "At a charge of +1 the defect can capture a hole from the valence-band top, which frees 3.86 eV. Its luminescence isn't settled, since in one parabola the forces would account for under half of the relaxation within the cell (as where a bond forms or breaks, or more rarely where one k-point sets the two states' unlike orientations apart in energy). The atoms then move, by 9.3 amu^½ Å in mass-weighted distance. Any error in DD-RSH-CAM's gap passes into these energies.", "Where Cu has a partly filled d or f shell, its levels are less sure, since its starting structures and spins come from semilocal functionals, and a hybrid too can misplace such a shell."]}, "run_times": ["HSE06 single point, with a search for lower states, in our DFT code (72 atoms): 380 s on 8 vCPUs (AMD EPYC).", "HSE06 relaxation, with a search for lower states, in our DFT code, 2 runs (72 to 73 atoms): 234 to 1,734 s each on 8 vCPUs (AMD EPYC, Intel Xeon).", "HSE06 band edges of the host in our DFT code (12 atoms): 18 s on 16 vCPUs (AMD EPYC).", "HSE06 relaxation of the host's own cell in our DFT code (12 atoms): 77 s on 8 vCPUs (AMD EPYC).", "HSE06 band edges of the host in our DFT code (12 atoms): 34 s on 8 vCPUs (AMD EPYC).", "HSE06 relaxation, with a search for lower states, in our DFT code, 5 runs (73 atoms): 19 to 37 s each on one H200.", "DD-RSH-CAM single point, with a search for lower states, in our DFT code (72 atoms): 658 s on 8 vCPUs (AMD EPYC).", "DD-RSH-CAM relaxation, with a search for lower states, in our DFT code, 2 runs (72 to 73 atoms): 457 to 3,003 s each on 8 vCPUs (AMD EPYC, Intel Xeon).", "DD-RSH-CAM band edges of the host in our DFT code (12 atoms): 44 s on 16 vCPUs (AMD EPYC).", "DD-RSH-CAM relaxation of the host's own cell in our DFT code (12 atoms): 110 s on 8 vCPUs (AMD EPYC).", "DD-RSH-CAM band edges of the host in our DFT code (12 atoms): 155 s on 8 vCPUs (Intel Xeon).", "DD-RSH-CAM relaxation, with a search for lower states, in our DFT code (73 atoms): 57 s on one H100.", "DD-RSH-CAM relaxation, with a search for lower states, in our DFT code, 4 runs (73 atoms): 32 to 55 s each on one H200.", "HSE06 single point, with a search for lower states, in our DFT code (73 atoms): 15 s on one H200.", "DD-RSH-CAM single point, with a search for lower states, in our DFT code (73 atoms): 37 s on one H200.", "HSE06 single point of a reference in our DFT code (1 atoms): 38 s on 8 vCPUs (AMD EPYC).", "r²SCAN single point, with a search for lower states, in our DFT code, 5 runs (72 to 73 atoms): 51 to 174 s each on 8 vCPUs (AMD EPYC, Intel Xeon).", "r²SCAN single point of a reference in our DFT code (1 atoms): 4 s on 8 vCPUs (AMD EPYC).", "G₀W₀ of the host in our DFT code (12 atoms): 7 s on 32 vCPUs (AMD EPYC).", "G₀W₀ of a doped supercell in our DFT code, 3 runs (73 atoms): 98 to 110 s each on 16 vCPUs (AMD EPYC)."]}